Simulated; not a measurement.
{"formula": "C10H8O6Zn", "space_group": "C2/c", "property": "surface energy and band edges", "of": {"face": "(0 1 0)", "termination": "2 H, with 2 O at 0.38 Å beneath it as cut"}, "method": {"name": "r²SCAN+rVV10 on a slab, with HSE06 for the band edges that are marked so", "program": "dft", "known_error": "In our tests on ten faces, ionisation energies were on average 0.4 eV off in HSE06 and 0.8 in r²SCAN, and up to 1.1 and 1.7 too low (MgO), and seven faces' affinities 0.3 and 0.4 eV off on average, and up to 0.9 and 1.2; the surface energy is untested."}, "notes": ["The cut isn't flat, but goes round some atoms.", "The cut breaks 3.4 Zn–O (2.00 Å) bonds per nm², for the two new faces together.", "The slab is bare and stoichiometric. A learned potential (PET-OMat) chose its cut and starting positions, from which r²SCAN+rVV10 relaxed it, with its middle held. A reconstruction may have been missed.", "The remaining notes are on the crystal's structure and ground state.", "The gap in r²SCAN+rVV10 is typically 20 to 30% too narrow, by our tests."], "values": {"surface_energy_J_per_m2": 0.35, "ionisation_energy_eV": 5.97, "electron_affinity_eV": 3.36, "ionisation_energy_hse06_eV": 6.46, "electron_affinity_hse06_eV": 3.05, "gap_at_face_eV": 2.61, "tensile_surface_stress_averaged_over_directions_N_per_m": 0.1, "outer_atoms_move_out_from_slab_middle_A": {"H": -0.08}}, "structure": {"cell": {"a": 16.44, "b": 8.464, "c": 7.261, "beta": 97.66}, "sites": [["Zn", "4e", 0, 0.0859, 0.25], ["H", "8f", 0.0524, 0.3965, 0.018], ["H", "8f", 0.1393, 0.5078, 0.122], ["H", "8f", 0.1533, 0.3256, 0.0046], ["H", "8f", 0.24, 0.0989, 0.7852], ["C", "8f", 0.0965, 0.128, 0.5945], ["C", "8f", 0.1145, 0.3898, 0.0905], ["C", "8f", 0.1741, 0.1936, 0.5405], ["C", "8f", 0.178, 0.2791, 0.3752], ["C", "8f", 0.2461, 0.1662, 0.6613], ["O", "8f", 0.0278, 0.1641, 0.5037], ["O", "8f", 0.1024, 0.0375, 0.7337], ["O", "8f", 0.1077, 0.3055, 0.2583]], "relaxed_in": "r²SCAN+rVV10", "starting_structure": "a measured one from the Crystallography Open Database", "slab": {"atoms": 250, "thickness_A": 21.2, "surface_cell": {"a": 7.26, "b": 16.44, "gamma": 97.7}}}, "ground_state": {"method": "r²SCAN+rVV10", "program": "dft", "energy_above_hull_meV_per_atom": 234, "magnetic_order": "none"}, "run_times": {"this_property": ["The learned potential PET-OMat, first guess at the structure, which DFT may not use (50 atoms): 21 s on 4 vCPUs (Intel Xeon).", "The learned potential PET-OMat, screening and relaxations of candidate slabs, 6 runs: from 9 s (at most 128 atoms) to 27 min (at most 200 atoms, 8 faces) on 16 vCPUs, summing to 52 min.", "r²SCAN+rVV10 relaxation in a fixed cell, 6 runs (cell with vacuum): from 38 s (150 atoms, 3 k-points, 10 steps) to 3.5 min (200 atoms, 4 k-points, 19 steps) on 16 vCPUs, summing to 10 min.", "r²SCAN+rVV10 single point, 12 runs: from 7 s (50 atoms, 30 k-points) to 2.1 min (250 atoms, 6 k-points, cell with vacuum) on 16 vCPUs, summing to 8.6 min.", "r²SCAN+rVV10 single point with band energies, 5 runs: from 5 s (50 atoms, 18 k-points, bands at 1 k-point) to 4.1 min (200 atoms, 6 k-points, bands at 14 k-points, cell with vacuum) on 16 vCPUs, summing to 7.6 min.", "HSE06 single point with band energies (50 atoms, 30 k-points, bands at 4 k-points): 45 s on 32 vCPUs (Intel Xeon).", "HSE06 single point, 3 runs (cell with vacuum): from 64 s (150 atoms, 2 k-points) to 5.0 min (150 atoms, 4 k-points) on 16 vCPUs, summing to 8.1 min.", "Together these used 24 vCPU-hours.", "These runs were for 3 cuts of its faces together."]}}